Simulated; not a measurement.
{"title": "Y dissolved in Al", "series": ["Guests in Al, on the host's site", "Y in elemental metals, on the host's site"], "method": "Plane-wave PAW DFT in our DFT code, in a neutral periodic cell of the ideal crystal, of fixed size, at 0 K, with no zero-point energy or spin–orbit coupling. The learned potential PET-MAD-S 1.6 proposed starting structures, and gives none of the values. r²SCAN relaxed them with quicker settings: a 2×2×2 k-mesh, a smearing of 0.2 eV, coarser grids, larger cores for a host's late metals, and plane waves that fade out around 390 eV. r²SCAN's energies are single points at those structures, on a 9×9×9 mesh (interpolated from a coarser one) with that cutoff at 390 eV and a search for lower electronic and magnetic states, and are extrapolated from a smearing of 0.1 eV to none. PBEsol, RPBE and optB86b-vdW gave single points on the coarse mesh, with spin only where r²SCAN has moments and with those structures stretched to each one's own lattice, and take r²SCAN's correction for the mesh.", "definitions": "A solution energy is that of putting one guest atom in the crystal, and is positive where that costs energy. The guest comes from hexagonal close-packed Y. A removed host atom joins the host. A relaxation volume is by how much the defect would swell a free crystal, from the cell's pressure. The strain energy is roughly what that swelling would take off the solution energy, and hasn't been taken off. A route's highest saddle includes the making of any vacancy, and so is its activation energy in equilibrium, along its easiest direction. Routes and sites that aren't listed aren't compared, and may be lower.", "known_errors": "These solution energies haven't been checked against measurements. In metals, solutes' activation energies by vacancies were on average 6% off the measured ones, and their differences 74%. That misses our mark for the differences. In tests, a final mesh 1.6 times as dense moved 9 solution energies by 0.03 eV on average (0.9% of their size, and 0.06 eV at most). Cells of twice the size moved 15 solution energies by 0.05 eV on average (1.4% of their size, and 0.19 eV at most). VASP in our DFT code's place moved 9 solution energies by 0.01 eV on average (0.3% of their size, and 0.03 eV at most).", "host": {"name": "Al", "structure": "face-centred cubic", "space_group": "Fm-3m (225)", "r²SCAN lattice constants, Å": [3.995, 3.995, 3.995], "r²SCAN bulk modulus, GPa": 91, "supercell": "108 sites, at least 11.98 Å from their images"}, "sites": {"on the Al site": {"solution energy, eV": {"r²SCAN": -0.23, "PBEsol": -0.45, "RPBE": -0.31, "optB86b-vdW": -0.48}, "agreement": "r²SCAN, PBEsol, RPBE and optB86b-vdW put it from -0.48 to -0.23 eV, a spread of 109% of r²SCAN's value.", "in r²SCAN": {"guest's nearest atoms' distances, Å": {"Al": [2.93, 2.93, 2.93, 2.93, 2.93, 2.93, 2.93, 2.94, 2.94, 2.94, 2.94, 2.94]}, "guest's moment, μB": 0.0, "relaxation volume, Å³": 18.2, "those distances in the perfect crystal, Å": {"Al": [2.82, 2.82, 2.82, 2.82, 2.82, 2.82, 2.82, 2.82, 2.82, 2.82, 2.82, 2.82]}, "guest's distance from the site, Å": 0.0, "largest move of a host atom, Å": 0.11, "strain energy of the fixed cell, eV": 0.05, "atoms around the guest (x y z from it, Å)": "Al -2.08 0.00 2.07; Al 0.00 2.08 2.07; Al -2.07 2.08 0.00; Al 0.00 -2.08 2.07; Al -2.07 -2.08 0.00; Al 0.00 2.07 -2.08; Al -2.07 0.00 -2.08; Al 2.08 0.00 2.07; Al 2.08 -2.07 0.00; Al 0.00 -2.07 -2.08; Al 2.08 2.07 0.00; Al 2.07 0.00 -2.08"}}}, "compared": {"each route's highest saddle over the guest on its lowest site, eV": {"by vacancies": {"r²SCAN": 1.15, "PBEsol": 1.05, "RPBE": 0.88, "optB86b-vdW": 0.83}}}, "run_times": ["r²SCAN relaxation of the perfect supercell, in our DFT code (108 atoms): 19 s on 16 vCPUs (AMD EPYC).", "r²SCAN single points at the full cutoff, on the fine mesh with a search for lower electronic states, and on the coarse mesh, in our DFT code, 2 runs (108 atoms): 17 to 19 s each on one H100.", "single points in PBEsol, RPBE, optB86b-vdW, in our DFT code, 2 runs (108 atoms): 7 to 13 s each on one H100.", "relaxations of a reference crystal or molecule in each functional, in our DFT code, 4 runs (1 to 2 atoms): 5 to 22 s each on 8 vCPUs (AMD EPYC, Intel Xeon).", "a search for single sites' forms with the learned potential PET-MAD-S 1.6, which only proposes structures (108 atoms): 75 s on 4 vCPUs (AMD EPYC).", "r²SCAN relaxations of one site, in our DFT code (108 atoms): 21 s on 8 vCPUs (AMD EPYC 9755)."]}